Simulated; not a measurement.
{"formula": "LaSiO3F", "space_group": "P-62c", "property": "refractive index and optical absorption", "method": {"name": "r²SCAN by independent particles, moved to HSE06's gap, without excitons, local fields, phonons or spin–orbit coupling", "program": "dft", "known_error": "In our tests on 54 crystals with direct gaps over 1.2 eV, it missed the refractive index measured below the gap by 3% on average, while Abbe numbers were about a quarter too high, and absorption near the edge was often only half the measured."}, "notes": ["r²SCAN misplaces the f levels of La, so the transitions from or to them are unreliable.", "The onsets share the error of HSE06's gap. In our tests on 19 crystals other than halides to which it gave over 6 eV, HSE06 missed the measured gap, mostly an edge of absorption, by 0.65 eV on average, and was usually too narrow.", "The remaining notes are on the crystal's structure and ground state.", "The gap in r²SCAN is typically 20 to 30% too narrow, by our tests."], "caution": "Some of these results are doubtful; see the notes after them.", "values": {"refractive_index_at_long_wavelengths": 1.69, "electronic_permittivity": 2.87, "refractive_index_at_589_nm": 1.71, "birefringence_at_long_wavelengths": 0.002, "birefringence_at_589_nm": 0.002, "abbe_number": 75, "onset_of_direct_absorption_at_1_per_μm_eV": 7.44, "onset_above_band_gap_eV": 0.11, "onset_of_direct_absorption_at_10_per_μm_eV": 7.67, "direct_absorption_at_589_nm_per_μm": 0, "efficiency_of_an_ideal_solar_cell_0.5_μm_thick_by_direct_absorption_percent": 0.0}, "structure": {"cell": {"a": 7.082, "c": 10.892}, "sites": [["La", "6g", 0.3558, 0, 0], ["Si", "6h", 0.0468, 0.7751, 0.25], ["O", "6h", 0.2351, 0.0414, 0.25], ["O", "12i", 0.0772, 0.6815, 0.1232], ["F", "2a", 0, 0, 0], ["F", "4f", "1/3", "2/3", 0.5749]], "relaxed_in": "r²SCAN", "starting_structure": "a measured one from the Crystallography Open Database"}, "ground_state": {"method": "r²SCAN", "program": "dft", "energy_above_hull_meV_per_atom": 0, "magnetic_order": "none"}, "notes_on_the_results": {"notes": ["Every transition is moved up by 1.93 eV, which makes the least direct gap 7.44 eV, as in HSE06. The band gap in HSE06 is 7.34 eV, and without phonons nothing is absorbed between the two.", "The transition across r²SCAN's least direct gap, at K, is weak: its Kane energy 2|p|²/m is 0.22 eV, as a mean over polarisations (0.07 across c and 0.53 along c). That is summed over the 7 transitions within about 0.03 eV of the lowest. The first transition at that point whose mean Kane energy is 1 eV or more lies 2.21 eV higher.", "The polarisations' onsets lie close together: their spread, from where one reaches 1 per μm to where all do, is 0.07 eV.", "Up to 14 eV, the mean ε₂, smoothed, has a peak of 3.9 at 11.8 eV.", "Spin–orbit coupling, which is left out, narrows the band gap by 0.08 eV, and may move the onsets by as much."]}, "run_times": {"this_property": ["HSE06 single point (36 atoms, 18 k-points): 26 s on 16 vCPUs (AMD EPYC).", "r²SCAN single point with independent-particle optics, 2 runs (36 atoms, 48 k-points): 62 s (1 k-point for the optics, 144 empty bands) and 16 min (183 empty bands) on 4 vCPUs (AMD EPYC).", "Together these used 75 vCPU-minutes."]}}